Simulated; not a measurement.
{"subject": "Segregation of Mg to the coincidence interface of Rh(111) with bcc Ta(110)", "series": ["Guests at the coincidence interface of Rh(111) with bcc Ta(110), in which the guest changes", "Mg at the interfaces of Rh (fcc), in which the other material or the faces that meet changes"], "method": "Plane-wave PAW r²SCAN, at a cutoff of 450 eV, with no spin–orbit coupling, zero-point energy or entropy. The periodic cell has 124 sites and one guest for every 0.75 nm² of the interface, 8.1 Å from its images. Its size is fixed, and its second interface, whose atoms are held, is 15.5 Å away across the Rh. The learned potential PET-MAD proposed forms at the interface from 27 starts. r²SCAN relaxed 7 of those forms, mostly the likeliest to be lowest. The perfect crystal, in a cell of 108 sites, was searched likewise. The starts had the guest both on sites and in holes, and an atom that it replaces goes to the perfect crystal. A guest beside a vacancy wasn't tried, and a large one may lie lower there. Nor was it tried on the sites of the Ta or inside that, where it may lie lower. Relaxations ran to 0.015 eV/Å, looser than the program's default, on 5 k-points with a Gaussian smearing of 0.25 eV. Each energy is a single point on 32 k-points, at a smearing of 0.15 eV, with a search for lower electronic states, extrapolated to no smearing. In those the program solves a few k-points and interpolates to the rest, which isn't its default, and the search's trials take a coarser mesh. The other cells' meshes are about as dense. The other methods are such single points on r²SCAN's lowest structures, scaled to their own volume of Rh: PBEsol (360 eV, lengths × 0.9943) and RPBE (360 eV, lengths × 1.0142). Neighbours are an element's atoms up to 1.25 times as far as its nearest. A segregation energy is a form's energy less that of the guest's lowest form in the perfect crystal, so a negative one means that the interface binds it. Whether the guest would dissolve or precipitate isn't tested.", "known_errors": "In our tests on 6 cases at interfaces, twice the area moved the lowest segregation energy by 0.04 eV on average (8% of the mean size, and at most 0.11 eV), and the change in the work of separation by 0.07 eV on average (8% of the mean size, and at most 0.18 eV). Harder searches on other potentials found a form over 0.05 eV lower, in the bulk or at the interface, in none of 20 random cases, and on the faces in 4 of 20. None of those tests had a compound wire or SiO2. ", "lab_check": "Too few measurements could be compared to pass or fail our segregation energies at interfaces. Against the only one, a loosely measured enthalpy at Al's interface with Al₂O₃, r²SCAN bound the guest too weakly, by 57% of the measured size.", "clean_interface": {"method": "r²SCAN", "surface_cells_of_wire_and_partner": [6, 5], "angle_between_their_shortest_lattice_vectors_deg": 19.5, "wire_strain_percent": 0, "partner_principal_strains_percent": [-0.4, -2.4], "wire_thickness_A": 15.5, "partner_thickness_A": 9.3, "wire_atoms_in_a_full_layer": 12, "wire_atoms_added_at_the_interface": 0, "wires_outer_layers": [{"atoms": 12, "spacing_from_the_partners_first_layer_A": 2.26}], "pairs_across_the_interface": {"Rh-Ta": {"shortest_A": 2.46, "within_3.74_A": {"pairs_per_nm2": 56.0, "mean_A": 2.99}}}, "work_of_separation_J_m2": 5.4, "work_of_parting_one_layer_within_the_wire_J_m2": 3.47, "found_by": "learned potentials' searches over translations and the number of the wire's atoms, with the lowest forms relaxed in r²SCAN. The orientation and termination were chosen, and the interface was kept sharp."}, "in_the_perfect_crystal": [{"form": "in place of Rh", "r²SCAN": {"site_without_the_guest": {"neighbours": "12 Rh at a mean 2.69 Å", "Voronoi_volume_A3": 13.7}, "guest_to_neighbours_A": {"Rh": [2.7, 2.7, 2.7, 2.7, 2.7, 2.7, 2.7, 2.7, 2.7, 2.7, 2.7, 2.7]}, "guest_Voronoi_volume_A3": 14.0, "largest_move_of_the_host_A": 0.02, "guest_Bader_charge_e": 1.62}}], "at_the_interface": [{"form": "in place of Rh, 3.4 Å from the plane", "such_places_per_nm2": 2.67, "r²SCAN": {"site_without_the_guest": {"neighbours": "12 Rh at a mean 2.70 Å", "Voronoi_volume_A3": 13.9}, "guest_to_neighbours_A": {"Rh": [2.68, 2.68, 2.7, 2.7, 2.71, 2.71, 2.72, 2.74, 2.76, 2.76, 2.78, 2.78]}, "guest_Voronoi_volume_A3": 14.3, "largest_move_of_the_host_A": 0.09, "guest_Bader_charge_e": 1.61, "segregation_energy_eV": -0.14}}, {"form": "in place of Rh, 3.4 Å from the plane", "such_places_per_nm2": 2.67, "r²SCAN": {"site_without_the_guest": {"neighbours": "12 Rh at a mean 2.69 Å", "Voronoi_volume_A3": 13.8}, "guest_to_neighbours_A": {"Rh": [2.65, 2.66, 2.68, 2.69, 2.7, 2.71, 2.72, 2.74, 2.74, 2.74, 2.74, 2.84]}, "guest_Voronoi_volume_A3": 14.2, "largest_move_of_the_host_A": 0.11, "guest_Bader_charge_e": 1.61, "segregation_energy_eV": -0.11}}, {"form": "in place of Rh, 3.4 Å from the plane", "such_places_per_nm2": 2.67, "r²SCAN": {"site_without_the_guest": {"neighbours": "12 Rh at a mean 2.70 Å", "Voronoi_volume_A3": 13.9}, "guest_to_neighbours_A": {"Rh": [2.68, 2.69, 2.69, 2.7, 2.72, 2.72, 2.73, 2.73, 2.74, 2.74, 2.74, 2.77]}, "guest_Voronoi_volume_A3": 14.3, "largest_move_of_the_host_A": 0.08, "guest_Bader_charge_e": 1.61, "segregation_energy_eV": -0.08}}, {"form": "in place of Rh, 3.4 Å from the plane", "such_places_per_nm2": 2.67, "r²SCAN": {"site_without_the_guest": {"neighbours": "12 Rh at a mean 2.70 Å", "Voronoi_volume_A3": 14.0}, "guest_to_neighbours_A": {"Rh": [2.67, 2.67, 2.7, 2.71, 2.73, 2.73, 2.73, 2.74, 2.75, 2.75, 2.77, 2.81]}, "guest_Voronoi_volume_A3": 14.4, "largest_move_of_the_host_A": 0.09, "guest_Bader_charge_e": 1.61, "segregation_energy_eV": -0.04}}, {"form": "in place of Rh, 3.4 Å from the plane", "such_places_per_nm2": 2.67, "r²SCAN": {"site_without_the_guest": {"neighbours": "12 Rh at a mean 2.69 Å", "Voronoi_volume_A3": 13.8}, "guest_to_neighbours_A": {"Rh": [2.69, 2.69, 2.69, 2.69, 2.69, 2.7, 2.7, 2.72, 2.72, 2.72, 2.75, 2.77]}, "guest_Voronoi_volume_A3": 14.1, "largest_move_of_the_host_A": 0.11, "guest_Bader_charge_e": 1.61, "segregation_energy_eV": -0.01}}, {"form": "in place of Rh, 3.4 Å from the plane (the tightest site)", "such_places_per_nm2": 2.67, "r²SCAN": {"site_without_the_guest": {"neighbours": "12 Rh at a mean 2.69 Å", "Voronoi_volume_A3": 13.8}, "guest_to_neighbours_A": {"Rh": [2.66, 2.68, 2.69, 2.7, 2.7, 2.7, 2.71, 2.71, 2.73, 2.75, 2.75, 2.83]}, "guest_Voronoi_volume_A3": 14.2, "largest_move_of_the_host_A": 0.08, "guest_Bader_charge_e": 1.61, "segregation_energy_eV": 0.03}}, {"form": "in place of Rh, 1.1 Å from the plane (the roomiest site)", "such_places_per_nm2": 2.67, "r²SCAN": {"site_without_the_guest": {"neighbours": "1 Ta at a mean 2.47 Å and 9 Rh at a mean 2.72 Å", "Voronoi_volume_A3": 14.6}, "guest_to_neighbours_A": {"Rh": [2.54, 2.64, 2.65, 2.65, 2.65, 2.69, 2.71, 2.74, 2.82], "Ta": [2.73, 3.38, 3.39]}, "guest_Voronoi_volume_A3": 14.8, "largest_move_of_the_host_A": 0.09, "guest_Bader_charge_e": 1.59, "segregation_energy_eV": 0.85}}], "lowest_form": {"segregation_energy_eV": {"r²SCAN": -0.14, "PBEsol": -0.17, "RPBE": -0.16}, "agreement": "The methods agree on the sign. In r²SCAN, PBEsol and RPBE the interface binds the guest. They span 0.03 eV, or 18% of the largest."}, "cohesion": {"method": "The cell is parted between its two materials by 13 Å of vacuum, with a dipole correction, and relaxed. The change in the work of separation is the guest's energy on the faces less that in its lowest form at the interface (Rice and Wang's measure), so a positive one strengthens it and a negative one embrittles it. This is ideal brittle parting, with no plasticity, and it matters only as far as the guest gathers there. r²SCAN relaxed 5 of the potential's forms on the faces. The two materials stay joined at the cell's second interface.", "lab_check": "This sort missed its lab check, of the sign of a guest's effect on adhesion. With the guest in the lowest form that counted on either face, r²SCAN (in some cases r²SCAN+rVV10) had the right sign in 12 of 13 cases where it lowers a measured adhesion, and in 6 of 11 where it raises one (3 of 11 before we found values on oxides' faces unsound, and stopped counting them). With the guest kept on the wire's face those were 9 of 13 and 9 of 11. Most of the measurements are loose, and a bare face can be far more reactive than a real one.", "doubts": ["Some of these results are doubtful; see the notes after them."], "with_the_guest_on_the_face_of_the_wire": {"form": "in place of Rh, 0.4 Å beyond the outermost plane of the face of Rh", "r²SCAN": {"site_without_the_guest": {"neighbours": "9 Rh at a mean 2.68 Å"}, "guest_off_that_site_A": 0.39, "guest_to_neighbours_A": {"Rh": [2.75, 2.75, 2.75, 2.75, 2.77, 2.77, 2.93, 2.93, 2.95]}, "largest_move_of_the_host_A": 0.07, "guest_Bader_charge_e": 1.55, "change_in_work_function_eV": -0.18, "segregation_energy_eV": -0.65}, "change_in_work_of_separation_eV_per_guest": {"r²SCAN": -0.52, "PBEsol": -0.64, "RPBE": -0.4}}, "with_the_guest_on_the_face_of_the_other_material": {"form": "added, 2.3 Å beyond the outermost plane of the face of Ta", "r²SCAN": {"guest_to_neighbours_A": {"Ta": [2.89, 2.89, 3.22, 3.23]}, "largest_move_of_the_host_A": 0.06, "guest_Bader_charge_e": 1.01, "change_in_work_function_eV": -1.05}}, "notes_on_the_results": {"doubts": ["In r²SCAN, on the faces, the cell without the guest is magnetic, which may be an artefact.", "The clean Rh parts more easily within itself, so this isn't where the joint would break, and its own atoms may also gain by staying on the other face."]}}, "structure": {"about": "The lowest form at the interface, relaxed in r²SCAN, in Å, from the guest outwards. The interface is normal to z.", "cell": [[-4.031, 6.982, 0.0], [-6.718, -6.982, 0.0], [-1.686, 0.512, 24.852]], "atoms": "Mg 0.00 0.00 0.00; Rh -1.30 2.34 -0.08; Rh 1.40 2.29 -0.09; Rh -2.70 -0.04 -0.04; Rh 1.37 -2.33 -0.08; Rh -1.30 -2.37 -0.09; Rh 1.26 -0.74 2.28; Rh -1.31 0.75 -2.26; Rh 2.74 -0.02 -0.06; Rh 0.04 -1.57 -2.27; Rh 1.38 0.74 -2.27; Rh -1.39 -0.85 2.24; Rh 0.02 1.62 2.26; Rh -2.57 1.51 2.18; Rh 0.06 -3.16 2.08; Rh 0.04 3.06 -2.25; Rh -2.63 -1.57 -2.26; Rh 2.77 1.51 2.18; Rh 2.72 -1.57 -2.25; Ta -0.68 0.26 4.44; Rh 1.41 3.81 2.09; Rh -2.67 -3.05 2.14; Rh 0.05 4.62 -0.08; Rh -4.00 -2.32 -0.08; Rh 4.00 -0.84 2.20; Rh -3.99 0.75 -2.26; Rh -1.31 3.95 2.15; Rh -1.29 -3.91 -2.26; Rh 0.04 1.52 -4.45; Rh 0.06 -4.70 -0.09; Rh 2.73 3.08 -2.26; Rh 4.06 0.75 -2.26; Rh -1.30 -0.80 -4.46; Rh 1.39 -3.90 -2.26; Rh 1.39 -0.80 -4.46; Rh -4.10 -0.75 2.26; Ta 1.67 1.68 4.44; Ta -0.20 -2.49 4.43; Ta 2.31 -1.18 4.47; Rh -5.36 0.00 -0.06; Rh -2.65 -4.67 -0.07; Rh -2.65 1.53 -4.46; Rh 2.74 1.53 -4.46; Rh 0.04 -3.13 -4.46; Ta -1.25 2.98 4.44; Ta -3.07 -1.18 4.47; Rh -1.32 -5.40 2.20; Ta -3.71 1.68 4.42; Rh 1.38 5.41 -2.26; Rh -3.99 -0.80 -4.45; Rh 1.38 3.85 -4.45; Rh -2.64 -3.12 -4.45; Rh 2.73 -3.13 -4.45; Rh 4.07 -0.80 -4.45; Ta 1.14 4.50 4.43; Ta 4.69 0.26 4.43; Ta -2.59 -4.00 4.43; Rh 0.05 -0.03 -6.64; Ta 0.78 -0.45 6.83; Rh -1.30 2.29 -6.64; Rh -2.64 -0.02 -6.65; Rh 1.38 2.30 -6.64; Rh -1.30 -5.46 -4.45; Rh -1.31 -2.35 -6.64; Rh 1.38 -2.36 -6.64; Rh 2.73 -0.02 -6.65; Ta 0.22 2.34 6.80; Ta -2.21 0.96 6.80; Ta -1.65 -1.84 6.81; Ta 3.17 0.95 6.80; Ta 1.30 -3.24 6.79; Rh 0.04 4.63 -6.64; Rh 4.07 2.29 -6.64; Rh 0.04 -4.68 -6.63; Ta 2.64 3.74 6.79; Ta -4.60 -0.45 6.82; Ta -1.13 -4.64 6.80; Rh 2.72 4.62 -6.64; Ta -0.30 5.14 6.82; Rh 5.42 -0.03 -6.65; Rh -1.27 0.72 -8.83; Rh 0.04 -1.61 -8.83; Rh 1.40 0.75 -8.85; Ta -0.71 0.25 9.16; Rh -2.66 -1.56 -8.81; Rh 0.02 3.09 -8.81; Rh 2.71 -1.56 -8.81; Ta 1.68 1.65 9.14; Ta 2.24 -1.14 9.16; Ta -0.18 -2.54 9.17; Rh -1.32 -3.90 -8.81; Ta -1.27 3.05 9.15; Rh 2.74 3.05 -8.83; Ta -3.13 -1.14 9.16; Rh 1.39 -3.93 -8.83; Rh 4.10 0.72 -8.83; Ta -3.69 1.65 9.14; Ta 1.17 4.44 9.17; Ta 4.67 0.25 9.16; Ta -2.61 -3.93 9.15; Rh 1.38 5.38 -8.83; Rh 0.06 -6.23 -8.85; Rh 0.09 1.56 -11.09; Rh -1.29 -0.86 -11.10; Rh 1.32 -0.78 -11.10; Rh 0.04 -3.23 -11.04; Rh -2.54 1.48 -11.13; Ta 0.80 -0.47 11.53; Rh 2.84 1.48 -11.13; Rh -2.68 -3.07 -11.00; Rh 2.69 -3.07 -11.00; Ta 0.15 2.38 11.49; Rh 1.38 3.76 -11.04; Ta -1.66 -1.78 11.52; Ta -2.22 0.94 11.53; Rh -4.06 -0.78 -11.10; Rh 4.09 -0.86 -11.10; Ta 3.15 0.94 11.53; Ta -2.71 3.69 11.53; Rh -1.25 -5.42 -11.09; Ta -4.58 -0.47 11.53; Ta -1.20 -4.60 11.49; Ta -0.31 5.20 11.52; Ta -4.06 -3.30 11.53"}, "run_times": ["relaxations with the learned potential PET-MAD, which propose the guest's sites, 3 runs (108 to 124 atoms): 110 to 227 s each on 16 vCPUs (AMD EPYC).", "r²SCAN relaxation, 12 runs (108 to 124 atoms): 100 to 1,532 s each on 8 vCPUs (AMD EPYC, AMD EPYC 9755, Intel Xeon).", "r²SCAN single point, with a search for lower electronic states, in the DFT code, 2 runs (108 to 124 atoms): 33 to 113 s each on one H200.", "r²SCAN single point, with a search for lower electronic states, in the DFT code, 9 runs (108 to 124 atoms): 465 to 1,590 s each on 16 vCPUs (AMD EPYC, AMD EPYC 9755, Intel Xeon 6975P-C).", "PBEsol stresses of the perfect crystal, for its lattice, in the DFT code (1 atoms): 6 s on 16 vCPUs (AMD EPYC).", "PBEsol single point, with a search for lower electronic states, in the DFT code, 2 runs (108 atoms): 144 to 258 s each on 8 vCPUs (AMD EPYC).", "RPBE stresses of the perfect crystal, for its lattice, in the DFT code (1 atoms): 5 s on 16 vCPUs (AMD EPYC).", "RPBE single point, with a search for lower electronic states, in the DFT code, 2 runs (108 atoms): 247 to 452 s each on 8 vCPUs (AMD EPYC).", "PBEsol single point, with a search for lower electronic states, in the DFT code, 5 runs (124 to 125 atoms): 26 to 39 s each on one H100.", "PBEsol single point, with a search for lower electronic states, in the DFT code (124 atoms): 470 s on 16 vCPUs (AMD EPYC).", "RPBE single point, with a search for lower electronic states, in the DFT code, 5 runs (124 to 125 atoms): 28 to 49 s each on one H100.", "RPBE single point, with a search for lower electronic states, in the DFT code (124 atoms): 485 s on 16 vCPUs (Intel Xeon).", "r²SCAN relaxation, in which at least one calculation stopped for want of memory, 7 runs: 400 to 1,173 s each on 8 vCPUs (AMD EPYC, AMD EPYC 9755, Intel Xeon 6975P-C, Intel Xeon Platinum 8259CL).", "r²SCAN relaxation (124 atoms): 17 s on one H200.", "r²SCAN relaxation, 6 runs (124 to 125 atoms): 18 to 29 s each on one H100.", "r²SCAN single point, with a search for lower electronic states, in the DFT code, 3 runs (124 to 125 atoms): 97 to 142 s each on one H100."]}